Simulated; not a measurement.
{"formula": "Hg2SnSe4", "space_group": "I-42m", "property": "spin–orbit splittings at the band edges", "method": {"name": "r²SCAN with spin–orbit coupling", "program": "dft", "known_error": "In our tests on 11 semiconductors with no atom heavier than tellurium, r²SCAN's split-off energies were typically 5% under the measured ones (in Carrier and Wei, arXiv:cond-mat/0403409), while its gaps are usually too narrow, and its spin splittings have had only one test against measurement (Sakano et al., arXiv:1205.3005)."}, "notes": ["The bands, and so the gap, were made self-consistent with spin–orbit coupling, with no atom moved.", "The remaining notes are on the crystal's structure and ground state.", "Without spin–orbit coupling, a narrow gap in r²SCAN+rVV10 of a compound of Sb, Te, Hg or Tl can be too wide as well as too narrow.", "With spin–orbit coupling a gap in r²SCAN+rVV10 is usually too narrow, so it needn't be nearer the real one than the gap without."], "caution": "Some of these results are doubtful; see the notes after them.", "values": {"r²SCAN_gap_without_the_coupling_eV": 0.65, "r²SCAN_gap_with_the_coupling_eV": 0.55, "valence_top_at": "Γ", "conduction_bottom_at": "Γ", "valence_spin_splitting_meV": 0, "valence_spin_splitting_coefficient_α_eV_Å": 0.05, "conduction_spin_splitting_meV": 0, "conduction_spin_splitting_coefficient_α_eV_Å": 0.1}, "structure": {"cell": {"a": 5.97, "c": 11.364}, "sites": [["Hg", "4d", 0, 0.5, 0.25], ["Sn", "2a", 0, 0, 0], ["Se", "8i", 0.2342, 0.2342, 0.3927]], "relaxed_in": "r²SCAN+rVV10", "starting_structure": "a calculated one from the Alexandria database"}, "ground_state": {"method": "r²SCAN+rVV10", "program": "dft", "energy_above_hull_meV_per_atom": 27, "magnetic_order": "none"}, "notes_on_the_results": {"notes": ["r²SCAN's gap with the coupling, 0.55 eV, is well under HSE06's with spin–orbit coupling, 0.95, which can make the spin splittings many times too large.", "Without the coupling, the valence edge at Γ has three levels within 408 meV. With it, the second pair of levels there lies 135 meV lower than the first, and the third 587 meV lower. The closest fit to one threefold level has a split-off energy of 338 meV. That doesn't count as a value, since levels so far apart may be unrelated, and fit by chance.", "Without the coupling, the conduction edge isn't a threefold level that lies clear of the other bands, so it gets no split-off energy.", "Spins at the valence edge: the band's two branches lie within 1 meV of each other. Near Γ they part by 2αk, with a linear coefficient α of 0.05 eV Å across [0 0 1] and next to nothing along it. The two branches carry next to no spin.", "Spins at the conduction edge: the band's two branches lie within 1 meV of each other. Near Γ they part by 2αk, with a linear coefficient α of 0.10 eV Å across [0 0 1] and next to nothing along it. The spins turn the opposite way to k as k goes round the point, in Dresselhaus's pattern. Their component along any one axis makes up at most 50% of their squared length, with each direction of k weighted by its splitting squared. Rashba's pattern makes up 0% of the spins' squared length, with the same weights.", "The remaining notes are on the crystal's structure and ground state.", "Another structure of this formula, a measured one (COD 1531463) in space group I-4, lies 15 meV per atom below the crystal."]}, "run_times": {"this_property": ["r²SCAN single point, 2 runs (7 atoms): 17 s (75 k-points) and 25 s (200 k-points) on 4 vCPUs (Intel Xeon).", "r²SCAN single point with band energies, 2 runs (7 atoms, 147 k-points): 11 s (bands at 3 k-points) and 23 s (bands at 70 k-points) on 4 vCPUs (Intel Xeon).", "r²SCAN+SOC single point with band energies (7 atoms, 75 k-points, with a search for the band edges over many further k-points): 21 s on 16 vCPUs (Intel Xeon).", "Together these used 11 vCPU-minutes."]}}